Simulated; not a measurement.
{"formula": "BaNb2O4", "space_group": "Pbcm", "property": "electric field gradients and quadrupole couplings", "method": {"name": "r²SCAN", "program": "dft", "known_error": "In our tests on 74 crystals, 83 quadrupole couplings of various elements lay typically 10% from the measured ones, and within 25% four times in five, though small ones can be far off."}, "notes": ["The gradients are for atoms at rest. Vzz is the tensor's principal value of largest size. A coupling is the size of eQVzz/h, for the isotope's tabulated quadrupole moment Q (Stone, IAEA, INDC(NDS)-0833, 2021). A site's number counts its element's sites in the structure's order."], "structure": {"cell": {"a": 5.12, "b": 13.248, "c": 5.907}, "sites": [["Ba", "4d", 0.2085, 0.0038, 0.25], ["Nb", "4c", 0.3481, 0.25, 0], ["Nb", "4d", 0.1533, 0.748, 0.25], ["O", "4d", 0.4815, 0.6519, 0.25], ["O", "4d", 0.4882, 0.8451, 0.25], ["O", "8e", 0.0127, 0.1513, 0.5045]], "relaxed_in": "r²SCAN", "starting_structure": "a guess, made by putting other elements into another crystal's structure, and relaxing or resizing it with learned potentials"}, "values": {"sites": {"Ba": {"Vzz_1e21_V_per_m2": -34.5, "asymmetry": 0.3, "isotope": "137Ba", "quadrupole_coupling_size_MHz": 197, "highest_NQR_line_MHz": 99.8}, "Nb1": {"Vzz_1e21_V_per_m2": 4.17, "asymmetry": 0.44, "Vzz_axis": "at 67° to its shortest bond (to O)", "isotope": "93Nb", "quadrupole_coupling_size_MHz": 32.2, "highest_NQR_line_MHz": 5.29}, "Nb2": {"Vzz_1e21_V_per_m2": 3.51, "asymmetry": 0.5, "Vzz_axis": "at 64° to its shortest bond (to O)", "isotope": "93Nb", "quadrupole_coupling_size_MHz": 27.2, "highest_NQR_line_MHz": 4.44}, "O1": {"Vzz_1e21_V_per_m2": -2.35, "asymmetry": 0.09, "isotope": "17O", "quadrupole_coupling_size_MHz": 1.46, "highest_NQR_line_MHz": 0.436}, "O2": {"Vzz_1e21_V_per_m2": -2.47, "asymmetry": 0.23, "isotope": "17O", "quadrupole_coupling_size_MHz": 1.53, "highest_NQR_line_MHz": 0.453}, "O3": {"Vzz_1e21_V_per_m2": -1.26, "asymmetry": 0.49, "isotope": "17O", "quadrupole_coupling_size_MHz": 0.78, "highest_NQR_line_MHz": 0.224}}}, "ground_state": {"method": "r²SCAN", "program": "dft", "energy_above_hull_meV_per_atom": 44, "magnetic_order": "none"}, "notes_on_the_results": {"notes": ["By Löwdin's projections, Nb1's d orbitals hold 3.69 electrons, and dxy + dx²−y² − (dxz + dyz)/2 − dz² is +0.16, with z along the axis of Vzz; Nb2's d orbitals hold 3.69 electrons, and dxy + dx²−y² − (dxz + dyz)/2 − dz² is +0.16, with z along the axis of Vzz. These counts move charge from anions to cations, so they compare only between sites with like neighbours, and to about 0.03 electron. A positive imbalance makes Vzz more positive, but uneven p orbitals, which aren't counted, often outweigh it.", "The remaining notes are on the crystal's structure and ground state.", "At its size, the gap in r²SCAN is typically 20 to 40% too narrow, by our tests, and can be under half the real one."]}, "run_times": {"this_property": ["r²SCAN single point with electric field gradients (28 atoms, 100 k-points): 10 s on 16 vCPUs (AMD EPYC).", "r²SCAN single point (28 atoms, 100 k-points): 14 s on 16 vCPUs (AMD EPYC).", "Together these used 6.4 vCPU-minutes."]}}